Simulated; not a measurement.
{"formula": "W3MoS8", "space_group": "P-6m2", "property": "spontaneous polarisation and its reversal", "method": {"name": "the symmetry of the structure as r²SCAN+rVV10 relaxed it, within 0.03 Å", "program": "dft", "known_error": "A shallow polar well can be lost in this method, as that of SbSI, a real ferroelectric, was in our tests."}, "notes": ["The values leave out spin–orbit coupling."], "caution": "The crystal's structure or ground state is in some doubt; see the notes after the results.", "structure": {"cell": {"a": 3.171, "c": 24.954}, "sites": [["W", "1a", 0, 0, 0], ["W", "2h", "1/3", "2/3", 0.2503], ["Mo", "1b", 0, 0, 0.5], ["S", "2g", 0, 0, 0.1876], ["S", "2g", 0, 0, 0.3129], ["S", "2h", "1/3", "2/3", 0.0626], ["S", "2h", "1/3", "2/3", 0.4376]], "relaxed_in": "r²SCAN+rVV10", "starting_structure": "a calculated one from the Alexandria database"}, "values": {"spontaneous_polarisation_μC_per_cm2": 0}, "ground_state": {"method": "r²SCAN+rVV10", "program": "dft", "energy_above_hull_meV_per_atom": 0, "magnetic_order": "none"}, "notes_on_the_results": {"notes": ["The polar starting structure relaxes into one that isn't polar, and so has nothing to reverse.", "The remaining notes are on the crystal's structure and ground state.", "The crystal's relaxation began in space group P3m1 with 12 atoms in the primitive cell, and ended within 0.03 Å of the higher symmetry of space group P-6m2.", "At its size, the gap in r²SCAN+rVV10 is typically 20 to 40% too narrow, by our tests, and can be under half the real one."]}}